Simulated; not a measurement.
{"formula": "TaRhAl2", "space_group": "P4/mmm", "property": "orbital make-up of the electronic states", "method": {"name": "r²SCAN, with Löwdin's projections of the states", "program": "our DFT code", "known_error": "In our tests on 61 crystals, our DFT code and VASP agreed within 0.05 eV on a centre and 1 point on a share nine times in ten, but another choice of orbitals often changes a share by 10 to 60% of itself, and typically moves a centre by 0.1 eV, or by 0.3 for an early metal's d and 0.7 for a metal's p."}, "notes": ["Our DFT code projects the states on free atoms' orbitals, made orthogonal by Löwdin's method, and our own script averages over energy, so counts and shares are approximate.", "A shell's centre is the mean energy of the middle 80% of its filled states, over all its element's atoms, and its marks are the means around their 10% and 90% points. Its count includes its share of the bonds, so a formally empty shell has one too.", "Energies are from the Fermi level, and states are counted down to −12 eV, or −17 for Ta 5d and Al 3p. A shell may have gaps between its marks, so its centre is a mean and needn't be a level. Weight in a distant band can pull a mark far out, and the centre too.", "Densities of states are of both spins, and are converged to about 5%, except beside narrow peaks and in dips. Those at the Fermi level are averaged over about 0.1 eV, so beside a steep edge they take in its tail.", "The rest of the states lies in shells that aren't named, such as most elements' outer s, or in no orbital, as between the atoms. Most metals' empty p shells aren't projected on, so their neighbours' counts and shares take in part of that weight.", "These states are calculated without spin–orbit coupling, which would split Ta 5d."], "structure": {"cell": {"a": 2.926, "c": 6.932}, "sites": [["Ta", "1a", 0, 0, 0], ["Rh", "1b", 0, 0, 0.5], ["Al", "2h", 0.5, 0.5, 0.2838]], "relaxed_in": "r²SCAN", "starting_structure": "a calculated one from the Alexandria database"}, "values": {"filled_shells": {"Ta 5d": {"electrons_per_atom": 4.2, "centre_eV": -2.45, "lower_mark_eV": -5.4, "upper_mark_eV": -0.8}, "Rh 4d": {"electrons_per_atom": 8.5, "centre_eV": -3.42, "lower_mark_eV": -5.8, "upper_mark_eV": -1.6}, "Al 3p": {"electrons_per_atom": 2.1, "centre_eV": -4.17, "lower_mark_eV": -7.7, "upper_mark_eV": -1.3}}, "states_at_the_fermi_level_per_eV_per_atom": 0.3, "mean_states_per_eV_per_atom_in_ranges_from_the_fermi_level": {"−1.5 to 0 eV": 0.42, "−0.3 to 0 eV": 0.28, "0 to 0.3 eV": 0.28, "0 to 1.5 eV": 0.45}, "shares_at_the_fermi_level_percent": {"Ta 5d": 42, "Rh 4d": 29, "Al 3p": 21, "the rest": 7}, "states_at_the_fermi_level_per_eV_per_atom_of_its_element": {"Ta 5d": 0.5, "Rh 4d": 0.35, "Al 3p": 0.13}}, "ground_state": {"method": "r²SCAN", "program": "our DFT code", "energy_above_hull_meV_per_atom": 39, "magnetic_order": "none"}, "notes_on_the_results": {"notes": ["Within 1.5 eV of the Fermi level the density of states, per eV and atom and averaged over about 0.1 eV, is highest (0.74) at the lower end of that range. Within 1.5 eV of the Fermi level it is lowest (0.24) at −0.35 eV."]}, "run_times": {"this_property": ["Our DFT code, r²SCAN single point with density of states (4 atoms, 720 k-points, 4,840-point k-mesh for the density of states): 20 s on 4 vCPUs (AMD EPYC)."]}}